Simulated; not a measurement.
{"formula": "Bi2Se3", "space_group": "R-3m", "property": "point defect", "of": {"defect": "Zr on Bi's site"}, "method": {"name": "HSE06 supercell at one k-point, with the atoms relaxed from where r²SCAN+rVV10 left them after a search in PBEsol, and corrected for its size, with r²SCAN+rVV10's changes of energy in a larger supercell of 95 atoms", "program": "VASP 6.6.1, with our DFT code for the band gap and the permittivities, and pydefect 0.10.1 for the correction", "known_error": "Twenty donors' levels were 0.13 eV from measured ones on average, but the eight deeper than 0.1 eV were 0.3 off and the worst 1.2; those tests had no larger supercell and no relaxation in the hybrid."}, "notes": ["Charges from +1 to −1 were calculated, in a supercell of 50 atoms whose images lie 11.0 Å apart. There, at one mean-value k-point, away from Γ, VASP relaxed ten defect structures with PBEsol, and then, with r²SCAN+rVV10, the best at each charge that the defect held. A relaxation stops, often at its first step in the second functional, once it is predicted to gain under 4 meV more in the first or 8 meV in the second, and that gain is counted. One that runs out of steps may have up to 50 meV left. The size correction (after Kumagai and Oba) uses a static permittivity of 14 to 81 by axis.", "Where Zr has a partly filled d or f shell, its levels are less sure, since its starting structures and spins are r²SCAN's, and a hybrid too can misplace such a shell.", "A DX centre isn't ruled out, since the search has missed that deep state of charge −1 in other such donors. Places off the site weren't searched at a charge of +1, and so small an ion may lie lower at one. Only the nearest neighbours are listed, so longer bonds may be left out.", "A shallow level's depth isn't the hybrid's own, since the model takes its mass and permittivity from the study in r²SCAN.", "The remaining notes are on the crystal's structure and ground state.", "Without spin–orbit coupling, the gap in r²SCAN+rVV10 of a compound of Pb, Bi or Po can be far wider than the real one, as it is in PbTe and Bi₂Te₃.", "With spin–orbit coupling a gap in r²SCAN+rVV10 is usually too narrow, so it needn't be nearer the real one than the gap without."], "caution": "Some of these results are doubtful; see the notes after them.", "structure": {"cell": {"a": 4.144, "c": 29.345}, "sites": [["Bi", "6c", 0, 0, 0.3992], ["Se", "3a", 0, 0, 0], ["Se", "6c", 0, 0, 0.2145]], "relaxed_in": "r²SCAN+rVV10", "starting_structure": "a measured one from the Crystallography Open Database"}, "values": {"host_band_gap_eV": 0.79, "stable_charges": [1, 0], "further_charges_may_be_stable": true, "transition_levels": [{"charges": "+1/0", "above_valence_band_eV": 0.79, "below_conduction_band_eV": 0.0, "kind": "shallow donor"}]}, "ground_state": {"method": "r²SCAN+rVV10", "program": "our DFT code", "energy_above_hull_meV_per_atom": 0, "magnetic_order": "none"}, "notes_on_the_results": {"notes": ["VASP then relaxed the perfect cell and two of the defect's structures in HSE06, on the same lattice but without dispersion forces. The perfect cell's atoms moved by up to 0.04 Å, which gained 0.06 eV, and the defect's structures were given the same moves beforehand. The valence-band top is the perfect cell's highest level, moved by r²SCAN's step from its k-point to the true top. The gap of 0.79 eV is HSE06's by our DFT code on r²SCAN's structure, less the 0.03 eV by which relaxing narrowed it at the cell's k-point. Spin–orbit coupling is left out, and may narrow that gap by up to about 1 eV.", "With r²SCAN+rVV10, VASP also relaxed the states that are stable or nearly so in a larger supercell, of 95 atoms whose images lie 14.3 Å apart, and corrected them likewise. That changed their energies by −0.01 eV at +1. HSE06 wasn't run in that cell, and its energies at those charges are given the same changes.", "As the Fermi level rises through the gap, the defect's charge goes from +1 to 0. (+1/0) is shallow: no deeper state of its electron was found, and a hydrogen-like model with a calculated band mass of 0.17 free-electron masses binds it by under 0.01 eV. No negative state was found to be stable in the gap.", "Counting from the valence-band top, the study from r²SCAN+rVV10's energies, in HSE06's gap of 0.82 eV on r²SCAN's structure, has (+1/0) shallow, under 0.01 eV from the conduction-band bottom by a hydrogen-like model.", "At a charge of +1, it has 6 Se at 2.67 to 2.76 Å, where Bi had 6 Se at 2.84 to 3.07 Å.", "In HSE06 some of the charge is in a band at a charge of 0, so that state is left out.", "The defect's own relaxation in HSE06 gained 0.01 eV at +1.", "These further numbers aren't settled. A state at a charge of 0 isn't counted, since some of the charge is in a band. If it is counted, then by HSE06's own states, at +1 and 0, (+1/0) lies 0.49 eV inside the conduction band. The energy of so spread an electron depends on the cell. At its one k-point, the perfect crystal's lowest empty level lies 0.61 eV above the conduction-band bottom, and the electron gains up to 0.09 eV by exchange with itself."]}, "run_times": {"this_property": ["Our DFT code, r²SCAN single point, 2 runs (5 atoms): 5 s (100 k-points) and 8 s (338 k-points) on 4 vCPUs (AMD EPYC).", "Our DFT code, r²SCAN single point with band energies, 3 runs (5 atoms): from 4 s (121 k-points, bands at 4 k-points) to 13 s (200 k-points, bands at 104 k-points) on 4 vCPUs (AMD EPYC), summing to 25 s.", "Our DFT code, HSE06 single point with band energies (5 atoms, 121 k-points, bands at 4 k-points): 66 s on 16 vCPUs (AMD EPYC).", "Our DFT code, r²SCAN DFPT Γ-point phonons, permittivity and Born charges with their ground state (5 atoms, 338 k-points, further k-points of its own for the field's response): 59 s on 16 vCPUs (AMD EPYC).", "pydefect, finite-size charge corrections, 11 runs: 2 to 3 s each on 4 vCPUs, summing to 30 s.", "Its runs, timed or not, include those on the perfect crystal, and the semilocal search for the defect's structures."]}}